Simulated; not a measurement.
{"formula": "NaBC6H3F5", "space_group": "P2_1", "property": "lattice thermal conductivity", "of": {"temperature_K": 600}, "method": {"name": "the phonons' Boltzmann equation with three-phonon, four-phonon and isotope scattering, and wave-like tunnelling between branches, on forces from r²SCAN+rVV10", "program": "The DFT code, phono3py 4.13 and FourPhonon 1.3, with our own scripts for the force constants", "known_error": "In our tests near 300 K, some in PBEsol, crystals that were too anharmonic for this method or had imaginary modes came out at 0.3 to 4 times the measured value."}, "notes": ["An element's sites are numbered in the order in which the structure lists them.", "Wavevectors q are in the reciprocal axes of the conventional cell.", "The remaining notes are on the crystal's structure and ground state.", "The gap in r²SCAN+rVV10 is typically 20 to 30% too narrow, by our tests."], "caution": "Some of these results are doubtful; see the notes after them.", "structure": {"cell": {"a": 4.5, "b": 6.14, "c": 12.531, "beta": 89.49}, "sites": [["Na", "2a", 0.2062, 0, 0.4115], ["B", "2a", 0.2924, 0.2337, 0.5954], ["C", "2a", 0.2518, 0.8872, 0.7214], ["C", "2a", 0.3204, 0.5354, 0.1425], ["C", "2a", 0.3299, 0.7601, 0.8084], ["C", "2a", 0.3765, 0.088, 0.6976], ["C", "2a", 0.4109, 0.6548, 0.23], ["C", "2a", 0.451, 0.3344, 0.1234], ["H", "2a", 0.0505, 0.1804, 0.5605], ["H", "2a", 0.2872, 0.4265, 0.6193], ["H", "2a", 0.4818, 0.212, 0.5246], ["F", "2a", 0.0331, 0.8066, 0.6577], ["F", "2a", 0.1119, 0.6101, 0.0774], ["F", "2a", 0.1947, 0.5712, 0.8284], ["F", "2a", 0.2746, 0.8501, 0.2444], ["F", "2a", 0.3685, 0.2152, 0.0404]], "relaxed_in": "r²SCAN+rVV10", "starting_structure": "a measured one from the Crystallography Open Database"}, "values": {"conductivity_W_per_m_K": null}, "ground_state": {"method": "r²SCAN+rVV10", "program": "dft", "energy_above_hull_meV_per_atom": 727, "magnetic_order": "none"}, "notes_on_the_results": {"notes": ["The conductivity isn't settled, since the calculation gives its phonons a mean width of 18.4% of their frequencies, counting none as over 100%, which is too wide for the method, whose limit is 8%. That width may be the method's error, since the crystal has stiff bonds, with phonons up to 2415 cm⁻¹, and where such bonds swing, as in a molecular ion, this method can overstate four-phonon scattering. Without four-phonon scattering, whose calculated rates are unsure once they are so high, the mean width would be 7.2%. The fitted force constants give no imaginary phonon.", "Much of the heat would pass by tunnelling between modes, which this method overestimates in a crystal of weakly bound layers, chains or molecules. The solution itself came to 1.02 W/(m K), as a mean over directions. That and the figures below may be far off, and count as no values. In our tests, crystals that were too anharmonic mostly came out at 0.4 to 0.9 times their measured conductivities, but CuI at 4 times. The force constants were fitted to the forces in 142 randomly displaced supercells, with Born charges found by perturbation theory with r²SCAN.", "By direction, the solution came to 0.91 W/(m K) along a, 1.16 along b and 0.99 along c, and its principal values are 0.74, 1.15 and 1.16. The lowest lies 39° from the normal to b and c. The lowest isn't settled, since much of it is tunnelling between modes, which this method overestimates across weakly bound layers or chains.", "The heat capacity is 2.83 MJ/(m³ K). In displacements as large as classical thermal motion's, the cubic forces are 18% of the harmonic ones. The strongest bonds set that figure, which says little of a loosely held atom. Over all the modes, most of which carry little heat, the phonons' widths are on average 18.4% of their frequencies, and would be 7.2% without four-phonon scattering. Four-phonon collisions make 39% of the scattering of those that carry the heat.", "Half of the heat is carried by phonons below 37 cm⁻¹, and nine tenths below 132, in a spectrum that reaches 2415 and whose widest gap runs from 1657 to 2314. Half is carried by free paths of over 0.95 nm, in modes that hold 0.79% of the heat capacity. Half is carried by phonons that are faster than 1.3 km/s, and half by those that live longer than 0.69 ps. These medians follow whichever modes still carry the heat, so more scattering can raise them.", "By frequency, in steps of 25 cm⁻¹ from zero, the shares of the heat are 29, 37, 13, 7, 3, 2, 2, 1 and 0%, with 5% above 225. By branch, counted from the lowest at each wavevector, the first 6 carry 21, 18, 16, 11, 6 and 6%, and the other 90 together 23%.", "These are the 8 modes with the largest shares of the heat on this mesh of 189 wavevectors, each with its number of equivalent wavevectors, its frequency, speed and lifetime, and their joint share: branch 1 at q = (1/9, 1/7, 0), ×4, 16 cm⁻¹, 1.7 km/s, 3.1 ps, 4.6%; branch 2 at q = (0, 0, 1/3), ×2, 17 cm⁻¹, 1.8 km/s, 3.5 ps, 4.5%; branch 4 at q = (1/9, 1/7, 0), ×4, 39 cm⁻¹, 2.5 km/s, 1.3 ps, 4.4%; branch 2 at q = (1/9, 0, 0), ×2, 17 cm⁻¹, 2.0 km/s, 2.4 ps, 3.2%; branch 3 at q = (1/9, 0, 0), ×2, 31 cm⁻¹, 3.6 km/s, 0.69 ps, 2.8%; branch 3 at q = (0, 0, 1/3), ×2, 31 cm⁻¹, 2.6 km/s, 1.0 ps, 2.8%; branch 2 at q = (1/9, 0, −1/3), ×2, 21 cm⁻¹, 1.4 km/s, 3.7 ps, 2.0%; branch 3 at q = (0, 1/7, 0), ×2, 26 cm⁻¹, 2.9 km/s, 0.74 ps, 1.8%. The modes nearest Γ also stand for the longer waves that the mesh misses, so their shares, and those of the lowest frequencies, depend on the mesh. The four-phonon rates are sampled at random, so the lifetime and share of a mode that is scattered mostly that way can be far off.", "It would be 7% higher without four-phonon scattering, the same with one isotope of each element, and the same by relaxation times. Tunnelling between modes gives 93% of it, or 0.95 W/(m K), which is left out of the shares of the heat above. In grains of 100 nm, whose walls scatter every phonon, it is 1.02 W/(m K), or 100% as much. That includes 0.95 W/(m K) of tunnelling, which was calculated again with the walls' scattering added to the modes' widths. Of the heat in those grains, tunnelling aside, half is carried below 39 cm⁻¹ and nine tenths below 133, and the lowest three branches carry 55%. Tunnelling isn't calculated again for the mean values without four-phonon scattering and with one isotope of each element, but is held at 0.95 W/(m K).", "By the fitted force constants, the lowest optical mode at Γ is 33 cm⁻¹, moving the atoms mostly along b, with 66% of its kinetic energy on F (28% on F5 and 20% on F2) and 29% on C; and the lowest mode of the waves that double the cell, at q = (0, 0, 1/2), is 16 cm⁻¹, moving the atoms mostly along b, with 52% of its kinetic energy on F (15% on F5 and 12% on F2) and 34% on C. Under 40 cm⁻¹ the fit can be off by tens of cm⁻¹, and can hide a weak instability. A mode can be low because its atoms are heavy, so these shares needn't show which atom is held most loosely.", "At 600 K its phonons are strongly damped. Heat then also shifts their frequencies, which is left out, and can change the value by a third or more. The widths and the four-phonon share may be too high, and the conductivity too low, since the crystal has stiff bonds, with phonons up to 2415 cm⁻¹, and where such bonds swing, as in a molecular ion, this method can overstate four-phonon scattering. Hydrogen's zero-point motion is large, and its effect on the force constants is left out. In our test, r²SCAN gave LiH 1.5 times its measured conductivity, and NaH 3 times a pressed pellet's.", "In its harmonic spectrum, by frozen waves, a mode at Γ or on the zone's boundary is too soft, beside the calculation's noise, to be sure of its frequency or that it's real.", "The remaining notes are on the crystal's structure and ground state.", "Its volume ends 8% smaller than in the measured structure from which it began. The calculation leaves out thermal and zero-point expansion."]}, "run_times": {"this_property": ["Drawing of randomly displaced supercells: 6 s on 4 vCPUs (AMD EPYC).", "r²SCAN+rVV10 single point, 146 runs: from 6 s (96 atoms, 3 k-points) to 39 s (160 atoms, 6 k-points) on 16 vCPUs, summing to 35 min.", "r²SCAN DFPT permittivity and Born charges with their ground state (32 atoms, 30 k-points, further k-points of its own for the field's response): 30 s on 16 vCPUs (Intel Xeon).", "phono3py and FourPhonon, phonon Boltzmann transport with three-phonon scattering and randomly sampled four-phonon processes, after a fit of force constants to given forces (32 atoms, 189 three-phonon q-points): 27 min on 32 vCPUs (AMD EPYC).", "Together these used 24 vCPU-hours."]}}